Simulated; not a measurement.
{"formula": "Zr4FePd", "space_group": "P4/mcc", "property": "magnetic ground state among collinear orders", "method": {"name": "r²SCAN", "program": "dft", "known_error": "On metals of V to Ni other than oxides and halides in our tests, it told rightly whether a magnet has a net moment or is an antiferromagnet in 82 of 96, made strong magnets' net moments 14% too large on average, and gave moments to 13 of 22 that have no magnetic order. Its competing phases and elements may have used any of our builds. Put on one zero, their energies agreed within 0.13 meV per atom in nine of ten, but about one magnetic run in fifty ended in another state."}, "notes": ["The moments are spins alone, and a site's is that within a sphere whose radius is about 0.4 of its atom's shortest bond.", "r²SCAN puts the magnetic metals Cr, Fe and Co too low in energy beside many of their compounds, so one that has been made can seem unstable, most of all where that element is among its competing phases.", "Plain r²SCAN's moments in the antiferromagnetic metals that we tested were about right where the measured ones are large, but 1 to 2 μB too high where those are about 2 μB or less. Plain r²SCAN also gives moments, small or large, to many metals that have no magnetic order."], "caution": "Some of these results are doubtful; see the notes after them.", "structure": {"cell": {"a": 6.594, "c": 5.398}, "sites": [["Zr", "8m", 0.1544, 0.3285, 0], ["Fe", "2a", 0, 0, 0.25], ["Pd", "2c", 0.5, 0.5, 0.25]], "relaxed_in": "r²SCAN", "starting_structure": "a calculated one from the Alexandria database"}, "values": {"magnetic_order": "antiferromagnetic", "kind_of_order_is_decided_in_this_method": true, "net_moment_μB_per_formula_unit": 0.0, "site_moments_μB": {"Zr": [0.16, -0.16, 0.12, -0.12], "Fe": [2.06, -2.06]}, "list_of_orders": [{"order": "the ground state's order (spins opposed in none of the Fe–Fe pairs at 2.70 Å and half at 6.59 Å)", "energy_meV_per_magnetic_atom": -0.9}, {"order": "parallel spins", "energy_meV_per_magnetic_atom": 0}, {"order": "spins opposed in none of the Fe–Fe pairs at 2.70 Å and all at 6.59 Å", "energy_meV_per_magnetic_atom": 10.8}, {"order": "spins opposed in half of the Fe–Fe pairs at 2.70 Å and all at 6.59 Å", "energy_meV_per_magnetic_atom": 41}, {"order": "spins opposed in all of the Fe–Fe pairs at 2.70 Å and all at 6.59 Å", "energy_meV_per_magnetic_atom": 41}]}, "ground_state": {"method": "r²SCAN", "program": "dft", "energy_above_hull_meV_per_atom": 59}, "notes_on_the_results": {"notes": ["By their coarse meshes of k-points, the list's energies can be several meV off.", "Spins are parallel out to 5.40 Å, and opposed in half of the Fe–Fe pairs at 6.59 Å and in half at 7.12 Å. The spins form alternating (100) layers, 6.6 Å apart.", "This is the lowest state found from 15 collinear starts. The list's distances and energies, per Fe, are from rougher runs with fewer k-points, on the structure relaxed from parallel spins. With the two compared states relaxed and with the full k-points, this state lies 4.4 meV per Fe below parallel spins. The list leaves out further states, from +80 up.", "In its magnetic order, a distortion strains the crystal by up to 1.5% and shifts atoms by up to 0.01 Å, which is averaged out in the structure that is given."]}}